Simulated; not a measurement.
{"case": "Sn in place of Ge at the interface of NiGe(101) on Ge(111)", "method": "The results below are calculated by density functional theory, and not measured. Each follows the name of its functional. The learned potential PET-MAD relaxed 247 starting structures. From its lowest and undistorted sites, r²SCAN in our DFT code (PAW, 500 eV, Gaussian smearing of 0.1 eV) relaxed 24 to 0.02 eV/Å on a shifted 3×3 k-mesh, and gave the listed sites' values on 6×5. The slab has a dipole correction. Its two ends are held, at the distance that PET-MAD's relaxation or else the clean cell gave, unless r²SCAN's stress across it was over 0.3 GPa and so reset that. HSE06, also in our DFT code, ran on the whole cell at r²SCAN's structures. Its value is its difference from r²SCAN on 2×2, added to r²SCAN's. Taking that on 2×2 with another shift instead moves the energies and shifts that are given by up to 0.02 eV. For 4 of HSE06's sites our DFT code warned that a state with a gap or unpaired electrons might lie lower, which wasn't pursued. Band edges are the bulk crystal's in the same functional, placed in the cell by the potential at its atoms. For the lower density, only each region's lowest site, and any undistorted rival of a distorted one, were relaxed again by r²SCAN in a wider cell, with spin where they had it and values on 3×3. The meshes leave a change of under about 0.03 eV between the densities unresolved. A site has spin only where a moment is given. Nothing has spin–orbit coupling.", "check_against_measurements": "This method failed its check against measurements: r²SCAN missed 14 segregation and partition energies at silicides and germanides by 0.46 eV (root mean square), against 0.28 eV for guessing zero, though nearly all of those rest on one study each and about half weren't at equilibrium. Its shifts at the lowest site missed 22 measured changes in the effective barrier, mostly at unknown densities of dopant, by 0.26 eV, against 0.29 eV for guessing no change, and had the right sign for only 11 of the 15 that were 0.1 eV or more. No measurement tested the segregation energy from the semiconductor's interior, which site is lowest, the barriers themselves, or any value in HSE06 or at the lower density.", "numerical_checks": "In 24 cases at contacts, r²SCAN single points in VASP came within 0.08 eV of our DFT code's for one segregation energy each and any shift, and a finer k-mesh moved those by up to 0.04 eV. A longer search found no lower site for that energy but for a form of Se in Si that only a dense sheet can take. A slab thinner by a fifth moved four dopants' energies at one contact by up to 0.07 eV from the semiconductor's interior and 0.13 eV from the metal's.", "limits": "This is one ordered interface at 0 K, with one dopant atom in each cell. It has no steps, dislocations, vacancies, clusters or second phases, which can dominate a real sample, and nothing tests whether so much of the dopant would dissolve.", "interface": "Calculated figures here are r²SCAN's, unless another method is named. NiGe (MnP type, space group Pnma, with a = 5.31, b = 3.45 and c = 5.80 Å before straining) is laid with its (101) face on Ge(111), and its [1 0 −1] direction along the semiconductor's [1 0 −1]. The semiconductor has r²SCAN's own lattice, and the contact is strained to fit it, by +2.0% along that direction and +0.7% across it. That leaves it under a mean tension of 2.8 GPa, which a relaxed film lacks. That stress lowers a dopant's energy inside the contact by about 0.09 eV for each 5 Å³ that it adds, and does the opposite for one that shrinks the crystal. This orientation was picked because it fits a small cell, and needn't be the one in which a real film grows. The Ge ends in a plane of 4 Ge. The next plane has 4 Ge, and the one over it 4 Ni and 2 Ge. At the interface, 3 Ge lie off the contact's own sites, and are counted with it. The bonds from the semiconductor to the contact, up to 1.2 times the sum of the covalent radii, are 4 Ge–Ge of 2.43 to 2.53 Å. The slab has 30 Å of the semiconductor under 16 Å of the contact. The contact's far face is held on the strained crystal's sites, and is bare. Hydrogen closes every bond of the semiconductor's far face. The learned potential PET-MAD searched over where each crystal ends and how the two lie, with single atoms of Ni and Ge added or removed, and r²SCAN relaxed 10 of its lowest structures. The lowest of those was taken. Short anneals with that potential then found no lower arrangement of the same atoms, and in r²SCAN another is only 0.17 eV higher. The search may have missed a lower structure, and kept only abrupt ones, so any mixing or further reaction of the two crystals is left out. The structure wasn't compared with a measured one.", "definitions": "The segregation energy is that of the cell with Sn on the lowest site found at the interface, less that with it on the lowest found in one side's interior, both in place of Ge. It is negative where the dopant prefers the interface, which reaches from about 4.8 Å under the boundary to 3.7 Å over it. The boundary is the height at which Ge, below, meets NiGe. The energies in sites count from that lowest site at the interface. Every cell is neutral and has one dopant, so in an interior too the dopants form a sheet. Its carriers can pass to the other side, 1 to 2 nm away, so that reference isn't a bulk crystal's at a set Fermi level. The shift is the doped cell's barrier for electrons less the clean cell's, from the electrostatic potential at the deep atoms of each side, so that it includes any band bending in the first 1 to 2 nm. The barrier for holes changes by as much the other way. A barrier lies between the Fermi level and a band edge of bulk Ge, and is negative where the Fermi level is in that band. Sn was also tried in place of Ni or as an interstitial, with DFT only where the potential put that near the lowest. Sites that replace different atoms are compared at the chemical potentials that the crystals Ge and NiGe set.", "warnings": ["HSE06 had a coarse k-mesh here, on which other contacts' shifts were up to about 0.1 eV off.", "Some of these results are doubtful; see the notes after them."], "dopant_density_in_1e14_per_cm2": 1.79, "segregation_energy_eV": {"from the interior of Ge": {"r2SCAN": -0.53, "HSE06": -0.54}, "from the interior of NiGe": {"r2SCAN": -0.54, "HSE06": -0.47}}, "electron_barrier_shift_eV": {"r2SCAN": -0.01, "HSE06": -0.01}, "lowest_site_at_the_interface": {"relaxed_in": "r2SCAN", "place": "the first atomic layer of NiGe", "sort": "in place of Ge", "height_over_the_boundary_A": 1.2, "neighbours": "3 Ge at 2.65 to 2.85 Å and 3 Ni at 2.68 to 2.76 Å", "replaces_atom": 79}, "partition_energy_eV": {"inside NiGe less inside Ge": {"r2SCAN": 0.01, "HSE06": -0.07}}, "barriers_eV": {"r2SCAN": {"clean": {"for electrons": 0.25, "for holes": 0.11}, "doped": {"for electrons": 0.24, "for holes": 0.12}}, "HSE06": {"clean": {"for electrons": 0.46, "for holes": 0.29}, "doped": {"for electrons": 0.45, "for holes": 0.3}}}, "at_a_lower_density_in_r2SCAN": {"dopant_density_in_1e14_per_cm2": 0.9, "segregation_energy_eV": {"from the interior of Ge": -0.5, "from the interior of NiGe": -0.55}, "electron_barrier_shift_eV": -0.01, "neighbours_at_the_interface": "3 Ge at 2.65 to 2.84 Å and 3 Ni at 2.68 to 2.76 Å"}, "sites": [{"relaxed_in": "r2SCAN", "place": "the interior of Ge", "sort": "in place of Ge", "height_over_the_boundary_A": -15.1, "neighbours": "4 Ge at 2.58 to 2.60 Å", "replaces_atom": 33, "counts_as_the_interface": false, "energy_eV": {"r2SCAN": 0.53, "HSE06": 0.54}}, {"relaxed_in": "r2SCAN", "place": "the sixth atomic layer of Ge", "sort": "in place of Ge", "height_over_the_boundary_A": -8.6, "neighbours": "4 Ge at 2.58 to 2.60 Å", "replaces_atom": 61, "counts_as_the_interface": false, "energy_eV": {"r2SCAN": 0.51}}, {"relaxed_in": "r2SCAN", "place": "the third atomic layer of Ge", "sort": "in place of Ge", "height_over_the_boundary_A": -4.4, "neighbours": "4 Ge at 2.59 to 2.64 Å", "replaces_atom": 64, "counts_as_the_interface": true, "energy_eV": {"r2SCAN": 0.43, "HSE06": 0.44}, "electron_barrier_shift_eV": {"r2SCAN": -0.01, "HSE06": 0.0}}, {"relaxed_in": "r2SCAN", "place": "the first atomic layer of Ge", "sort": "in place of Ge", "height_over_the_boundary_A": -1.1, "neighbours": "4 Ge at 2.58 to 2.63 Å", "replaces_atom": 78, "counts_as_the_interface": true, "energy_eV": {"r2SCAN": 0.38}, "electron_barrier_shift_eV": {"r2SCAN": 0.02}}, {"relaxed_in": "r2SCAN", "place": "the first atomic layer of NiGe", "sort": "in place of Ge", "height_over_the_boundary_A": 1.1, "neighbours": "2 Ni at 2.55 to 2.56 Å and 2 Ge at 2.60 to 2.67 Å", "replaces_atom": 82, "counts_as_the_interface": true, "energy_eV": {"r2SCAN": 0.26}, "electron_barrier_shift_eV": {"r2SCAN": -0.04}}, {"relaxed_in": "r2SCAN", "place": "the first atomic layer of NiGe", "sort": "in place of Ge", "height_over_the_boundary_A": 1.1, "neighbours": "3 Ge at 2.63 to 2.68 Å and 3 Ni at 2.67 to 2.96 Å", "replaces_atom": 85, "counts_as_the_interface": true, "energy_eV": {"r2SCAN": 0.17}, "electron_barrier_shift_eV": {"r2SCAN": -0.02}}, {"relaxed_in": "r2SCAN", "place": "the first atomic layer of NiGe", "sort": "in place of Ge", "height_over_the_boundary_A": 1.2, "neighbours": "3 Ge at 2.65 to 2.85 Å and 3 Ni at 2.68 to 2.76 Å", "replaces_atom": 79, "counts_as_the_interface": true, "energy_eV": {"r2SCAN": 0.0, "HSE06": 0.0}, "electron_barrier_shift_eV": {"r2SCAN": -0.01, "HSE06": -0.01}}, {"relaxed_in": "r2SCAN", "place": "the third atomic layer of NiGe", "sort": "in place of Ge", "height_over_the_boundary_A": 2.9, "neighbours": "5 Ni at 2.56 to 2.77 Å and 1 Ge at 3.01 Å", "replaces_atom": 105, "moved_off_that_site_A": 0.4, "largest_move_of_another_atom_A": 0.8, "counts_as_the_interface": true, "energy_eV": {"r2SCAN": 0.2}, "electron_barrier_shift_eV": {"r2SCAN": 0.11}}, {"relaxed_in": "r2SCAN", "place": "the interior of NiGe", "sort": "in place of Ge", "height_over_the_boundary_A": 7.3, "neighbours": "6 Ni at 2.50 to 2.64 Å", "replaces_atom": 110, "counts_as_the_interface": false, "energy_eV": {"r2SCAN": 0.54}}, {"relaxed_in": "r2SCAN", "place": "the interior of NiGe", "sort": "in place of Ge", "height_over_the_boundary_A": 8.1, "neighbours": "6 Ni at 2.48 to 2.64 Å and 2 Ge at 2.95 Å", "replaces_atom": 136, "counts_as_the_interface": false, "energy_eV": {"r2SCAN": 0.54, "HSE06": 0.47}}], "change_in_an_electrons_potential_energy": {"about": "In r²SCAN, with the dopant on that lowest site: the median over the other atoms in slices of 4 Å, against the deep atoms of Ge.", "height_over_the_boundary_A": [-30, -26, -21, -18, -15, -10, -6, -2, 2, 6, 10, 14, 17], "eV": [0.0, 0.0, 0.0, 0.0, 0.0, 0.0, 0.0, -0.01, 0.04, 0.02, 0.01, 0.01, 0.01]}, "structures": {"about": "Cartesian positions in Å, both relaxed in r²SCAN. The doped one has the lowest site at the interface, and began from PET-MAD's relaxed structure. Atoms count from 1.", "cell": [[0.0, 6.9508, 0.0], [-8.0261, 0.0, 0.0], [0.0, 0.0, 62.732]], "boundary_z": 39.51, "held_atoms": [1, 2, 7, 8, 13, 14, 19, 20, 25, 26, 27, 28, 125, 126, 127, 128, 129, 130, 131, 132, 145, 146, 147, 148, 149, 150, 151, 152], "clean": ["Ge -0.006 2.322 8.041", "Ge -6.026 3.480 8.822", "Ge -6.026 3.482 11.270", "Ge -4.020 4.640 12.090", "Ge -4.020 4.641 14.545", "Ge -2.014 5.799 15.365", "Ge -2.013 5.797 8.042", "Ge -0.006 0.005 8.822", "Ge -0.007 0.007 11.270", "Ge -6.026 1.164 12.090", "Ge -6.027 1.165 14.545", "Ge -4.020 2.323 15.365", "Ge -4.019 2.322 8.041", "Ge -2.013 3.480 8.822", "Ge -2.013 3.482 11.270", "Ge -0.007 4.640 12.090", "Ge -0.007 4.641 14.545", "Ge -6.027 5.799 15.365", "Ge -6.026 5.797 8.043", "Ge -4.019 0.005 8.822", "Ge -4.020 0.007 11.270", "Ge -2.013 1.164 12.090", "Ge -2.014 1.165 14.545", "Ge -0.007 2.323 15.365", "H -0.006 2.323 6.500", "H -2.013 5.798 6.501", "H -4.019 2.323 6.500", "H -6.025 5.798 6.502", "Ge -2.014 5.800 17.823", "Ge -0.008 0.007 18.643", "Ge -0.009 0.008 21.101", "Ge -6.028 1.166 21.921", "Ge -6.029 1.167 24.379", "Ge -4.024 2.325 25.202", "Ge -4.026 2.326 27.661", "Ge -2.019 3.484 28.479", "Ge -2.022 3.485 30.938", "Ge -0.024 4.648 31.765", "Ge -0.035 4.649 34.227", "Ge -6.049 5.809 35.017", "Ge -4.021 2.324 17.822", "Ge -2.015 3.482 18.642", "Ge -2.015 3.483 21.100", "Ge -0.008 4.640 21.918", "Ge -0.008 4.641 24.375", "Ge -6.029 5.799 25.196", "Ge -6.030 5.801 27.653", "Ge -4.020 6.952 28.466", "Ge -4.017 6.949 30.920", "Ge -2.023 1.163 31.747", "Ge -2.025 1.165 34.204", "Ge -8.017 2.300 34.956", "Ge -6.027 5.800 17.823", "Ge -4.021 0.007 18.643", "Ge -4.021 0.008 21.102", "Ge -2.015 1.166 21.922", "Ge -2.016 1.168 24.381", "Ge -0.009 2.325 25.202", "Ge -0.009 2.327 27.662", "Ge -6.031 3.489 28.486", "Ge -6.033 3.493 30.948", "Ge -4.021 4.641 31.777", "Ge -4.027 4.644 34.248", "Ge -2.035 5.823 35.089", "Ge -0.008 2.324 17.822", "Ge -6.027 3.482 18.642", "Ge -6.027 3.483 21.099", "Ge -4.021 4.640 21.920", "Ge -4.022 4.642 24.378", "Ge -2.013 5.799 25.195", "Ge -2.012 5.799 27.651", "Ge -0.009 0.008 28.477", "Ge -0.008 0.012 30.936", "Ge -6.013 1.166 31.733", "Ge -6.000 1.164 34.180", "Ge -4.014 2.322 35.071", "Ge -6.078 5.811 37.467", "Ge -4.112 6.954 38.382", "Ge -7.964 0.063 40.927", "Ge -7.977 2.307 37.386", "Ge -6.030 3.505 38.293", "Ge -6.641 3.555 40.667", "Ge -2.027 5.845 37.581", "Ge -8.029 0.047 38.395", "Ge -4.671 0.061 40.806", "Ge -4.017 2.326 37.555", "Ge -1.082 3.547 40.487", "Ni -2.275 0.048 42.205", "Ni -6.304 1.597 42.041", "Ni -5.006 1.842 44.483", "Ni -0.967 0.069 44.593", "Ge -3.334 0.061 44.388", "Ge -0.701 1.762 42.848", "Ge -3.906 1.905 42.314", "Ge -6.565 0.069 43.839", "Ni -6.703 0.063 46.106", "Ni -2.711 1.747 46.065", "Ge -5.125 1.802 46.818", "Ge -0.359 1.810 46.152", "Ni -2.264 3.545 42.375", "Ni -6.302 5.488 42.055", "Ni -5.013 5.233 44.486", "Ni -0.892 3.533 44.528", "Ge -3.278 3.539 44.563", "Ge -0.687 5.313 42.870", "Ge -3.919 5.167 42.320", "Ge -6.562 3.535 43.627", "Ni -6.707 3.538 46.000", "Ni -2.712 5.328 46.067", "Ge -5.127 5.274 46.819", "Ge -0.361 5.267 46.146", "Ge -1.939 3.469 38.216", "Ni -1.386 1.806 48.410", "Ni -5.403 0.063 48.461", "Ge -7.751 0.062 48.330", "Ge -2.991 0.062 47.696", "Ni -3.100 0.062 49.995", "Ni -7.123 1.804 49.917", "Ni -5.828 1.801 52.296", "Ni -1.772 0.061 52.331", "Ge -4.134 0.062 52.246", "Ge -1.509 1.803 50.728", "Ge -4.775 1.804 50.064", "Ge -7.402 0.062 51.544", "Ni -7.453 0.061 53.860", "Ni -3.458 1.799 53.819", "Ni -2.141 1.799 56.191", "Ni -6.135 0.061 56.232", "Ge -0.462 0.061 56.109", "Ge -5.868 1.799 54.613", "Ge -1.105 1.799 53.941", "Ge -3.726 0.061 55.438", "Ni -1.385 5.270 48.410", "Ni -5.388 3.538 48.443", "Ge -7.731 3.538 48.306", "Ge -2.971 3.538 47.657", "Ni -3.096 3.537 49.983", "Ni -7.122 5.270 49.917", "Ni -5.828 5.273 52.295", "Ni -1.773 3.537 52.336", "Ge -4.132 3.537 52.239", "Ge -1.509 5.271 50.727", "Ge -4.775 5.271 50.064", "Ge -7.409 3.537 51.545", "Ni -7.453 3.537 53.860", "Ni -3.458 5.274 53.819", "Ni -2.141 5.274 56.191", "Ni -6.135 3.537 56.232", "Ge -0.462 3.537 56.109", "Ge -5.868 5.274 54.613", "Ge -1.105 5.274 53.941", "Ge -3.726 3.537 55.438"], "doped": ["Ge -0.006 2.322 7.890", "Ge -6.026 3.480 8.671", "Ge -6.028 3.483 11.120", "Ge -4.022 4.641 11.940", "Ge -4.024 4.643 14.397", "Ge -2.018 5.801 15.218", "Ge -2.013 5.797 7.892", "Ge -0.006 0.005 8.671", "Ge -0.009 0.008 11.120", "Ge -6.029 1.166 11.941", "Ge -6.031 1.168 14.397", "Ge -4.025 2.325 15.218", "Ge -4.019 2.322 7.891", "Ge -2.012 3.480 8.671", "Ge -2.015 3.483 11.120", "Ge -0.009 4.641 11.941", "Ge -0.011 4.643 14.397", "Ge -6.031 5.801 15.218", "Ge -6.026 5.797 7.892", "Ge -4.019 0.005 8.672", "Ge -4.022 0.008 11.121", "Ge -2.015 1.166 11.941", "Ge -2.018 1.168 14.397", "Ge -0.012 2.325 15.218", "H -0.006 2.323 6.349", "H -2.013 5.798 6.351", "H -4.019 2.323 6.350", "H -6.025 5.798 6.351", "Ge -2.020 5.803 17.676", "Ge -0.014 0.010 18.497", "Ge -0.017 0.013 20.956", "Ge -6.036 1.170 21.777", "Ge -6.039 1.172 24.236", "Ge -4.034 2.330 25.060", "Ge -4.038 2.332 27.520", "Ge -2.029 3.489 28.336", "Ge -2.034 3.490 30.795", "Ge -0.038 4.661 31.622", "Ge -0.050 4.668 34.084", "Ge -6.049 5.809 34.874", "Ge -4.027 2.327 17.676", "Ge -2.021 3.485 18.497", "Ge -2.023 3.487 20.956", "Ge -0.017 4.645 21.775", "Ge -0.018 4.647 24.233", "Ge -6.040 5.805 25.056", "Ge -6.043 5.808 27.514", "Ge -4.033 6.960 28.330", "Ge -4.033 6.957 30.786", "Ge -2.039 1.171 31.617", "Ge -2.045 1.175 34.078", "Ge -8.036 2.325 34.815", "Ge -6.034 5.803 17.676", "Ge -4.027 0.010 18.497", "Ge -4.030 0.012 20.956", "Ge -2.024 1.170 21.778", "Ge -2.026 1.173 24.238", "Ge -0.019 2.331 25.057", "Ge -0.022 2.333 27.516", "Ge -6.045 3.493 28.343", "Ge -6.050 3.498 30.805", "Ge -4.036 4.642 31.626", "Ge -4.043 4.638 34.092", "Ge -2.066 5.823 34.942", "Ge -0.014 2.328 17.676", "Ge -6.033 3.485 18.497", "Ge -6.036 3.487 20.955", "Ge -4.030 4.645 21.778", "Ge -4.032 4.647 24.237", "Ge -2.024 5.805 25.055", "Ge -2.024 5.806 27.513", "Ge -0.021 0.017 28.339", "Ge -0.023 0.024 30.799", "Ge -6.028 1.174 31.604", "Ge -6.016 1.174 34.057", "Ge -4.032 2.329 34.958", "Ge -6.064 5.799 37.323", "Ge -4.135 6.966 38.308", "Sn -7.979 0.064 40.743", "Ge -8.001 2.354 37.241", "Ge -6.055 3.510 38.212", "Ge -6.674 3.553 40.601", "Ge -2.082 5.834 37.431", "Ge -8.053 0.051 38.092", "Ge -4.672 0.057 40.776", "Ge -4.038 2.335 37.456", "Ge -1.119 3.549 40.430", "Ni -2.282 0.047 42.214", "Ni -6.270 1.659 42.053", "Ni -4.998 1.831 44.482", "Ni -0.969 0.067 44.602", "Ge -3.331 0.059 44.390", "Ge -0.700 1.769 42.880", "Ge -3.892 1.906 42.299", "Ge -6.563 0.068 43.804", "Ni -6.693 0.063 46.085", "Ni -2.703 1.754 46.062", "Ge -5.118 1.800 46.813", "Ge -0.350 1.807 46.154", "Ni -2.248 3.545 42.362", "Ni -6.273 5.425 42.062", "Ni -5.006 5.241 44.485", "Ni -0.899 3.533 44.542", "Ge -3.280 3.538 44.548", "Ge -0.684 5.304 42.896", "Ge -3.905 5.163 42.309", "Ge -6.549 3.534 43.638", "Ni -6.701 3.537 46.002", "Ni -2.704 5.320 46.065", "Ge -5.120 5.275 46.814", "Ge -0.351 5.268 46.149", "Ge -1.960 3.476 38.138", "Ni -1.381 1.804 48.409", "Ni -5.397 0.062 48.459", "Ge -7.743 0.061 48.321", "Ge -2.986 0.061 47.690", "Ni -3.097 0.062 49.992", "Ni -7.119 1.801 49.915", "Ni -5.826 1.801 52.295", "Ni -1.770 0.061 52.331", "Ge -4.132 0.061 52.245", "Ge -1.505 1.802 50.727", "Ge -4.772 1.803 50.062", "Ge -7.400 0.061 51.544", "Ni -7.453 0.061 53.860", "Ni -3.458 1.799 53.819", "Ni -2.141 1.799 56.191", "Ni -6.135 0.061 56.232", "Ge -0.462 0.061 56.109", "Ge -5.868 1.799 54.613", "Ge -1.105 1.799 53.941", "Ge -3.726 0.061 55.438", "Ni -1.380 5.271 48.409", "Ni -5.383 3.537 48.439", "Ge -7.726 3.537 48.307", "Ge -2.967 3.537 47.657", "Ni -3.092 3.537 49.982", "Ni -7.119 5.272 49.915", "Ni -5.826 5.273 52.295", "Ni -1.771 3.537 52.335", "Ge -4.129 3.537 52.238", "Ge -1.505 5.272 50.727", "Ge -4.771 5.270 50.062", "Ge -7.406 3.537 51.544", "Ni -7.453 3.537 53.860", "Ni -3.458 5.274 53.819", "Ni -2.141 5.274 56.191", "Ni -6.135 3.537 56.232", "Ge -0.462 3.537 56.109", "Ge -5.868 5.274 54.613", "Ge -1.105 5.274 53.941", "Ge -3.726 3.537 55.438"]}, "notes_on_the_results": {"warnings": ["On some of the other sites r²SCAN's Fermi level reaches a band edge, which limits their shifts."]}, "run_times": ["r²SCAN relaxation in our DFT code, 29 runs (152 to 153 atoms): 504 to 1,491 s each on 16 vCPUs (AMD EPYC, Intel Xeon).", "search of the dopant's sites with the learned potential PET-MAD (152 atoms): 414 s on 16 vCPUs (Intel Xeon).", "r²SCAN single point in our DFT code, 12 runs (2 to 152 atoms): 5 to 220 s each on 16 vCPUs (AMD EPYC).", "r²SCAN single point in our DFT code, 18 runs (152 to 304 atoms): 236 to 1,074 s each on 32 vCPUs (AMD EPYC).", "HSE06 single point in our DFT code, 10 runs (152 atoms): 239 to 491 s each on 32 vCPUs (AMD EPYC).", "r²SCAN relaxation in our DFT code, 4 runs (304 atoms): 774 to 1,144 s each on 32 vCPUs (AMD EPYC).", "r²SCAN band edges of a bulk crystal in our DFT code, 2 runs (2 atoms): 6 to 7 s each on 16 vCPUs (AMD EPYC).", "HSE06 band edges of a bulk crystal in our DFT code (2 atoms): 9 s on 16 vCPUs (AMD EPYC)."]}